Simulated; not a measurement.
{"property": "capture of carriers at a defect's level", "host": "wurtzite AlN", "formula": "AlN", "space_group": "P6_3mc", "defect": "Mg on a site of Al next to an interstitial H", "symbol": "Mg_Al–H_i", "level": "(+1/0)", "series": ["Capture at the levels of Mg_Al–H_i in wurtzite AlN", "Capture at the (+1/0) level of Mg_Al in wurtzite AlN, alone and with a neighbouring defect", "Capture at the (+1/0) level of H_i in wurtzite AlN, alone and with a neighbouring defect"], "method": "Every value is calculated by DFT, and not measured, in our plane-wave PAW DFT code. Each is under its method's name: the screened hybrid HSE06; DD-r²SCAN, which is r²SCAN with a share of 1/ε∞ = 0.236 of unscreened exact exchange; the middle-range hybrid HISS; or plain r²SCAN, whose gap is too narrow. The cell has 160 sites, on r²SCAN's lattice, with one mean-value k-point and smooth cutoffs centred on 480 eV (HSE06 and HISS) and 510 eV (DD-r²SCAN and r²SCAN). Each charge's start came from a search of many sites, shapes and spins in r²SCAN and HSE06, on an earlier build. HSE06 relaxed those starts. To find two states that a downhill path joins, one charge's structure is then given the other charge and relaxed. Each method relaxed both states at those spins, and followed each along the line through the minima, with closed shells kept unpolarised. Lower electronic states were searched for at both minima's structures, and not at the other points. The points take a looser SCF tolerance than the default, which moved a test's energy by under 0.2 meV. Where the carrier leaves its orbital on the defect, the difference of the two curves is extended as a straight line. Levels have Kumagai and Oba's correction (Phys. Rev. B 89, 195205), and count from that method's own band edges. The ions beyond the cell are added, as a second vibration that a point charge displaces, to the relaxation energies, Huang–Rhys factors, light, barriers and cross-sections. Cross-sections follow Alkauskas, Yan and Van de Walle (Phys. Rev. B 90, 075202), on each method's anharmonic curves. All take HSE06's electron–phonon coupling with the bands within 26 meV of the edge, uncorrected for the cell's charge, and a point charge's Sommerfeld factor at HSE06's harmonic mean mass. That analysis is by our own code. There is no spin–orbit coupling, dispersion term, vibrational entropy or narrowing of the gap by vibrations.", "lab_check": {"result": "This kind missed most of the marks that were set before it was compared with measurements. Only its levels passed. The figures are HSE06's, mostly for Si, Ge and GaN, and no gate oxide or silicon nitride was checked.", "levels": "Passed in HSE06 and DD-r²SCAN, and missed in the other two. 55 of 57 were found, and missed by 0.13 eV on average (10% of the gap), and by up to 0.67. DD-r²SCAN's missed by 0.13, HISS's by 0.18 and r²SCAN's by 0.28. Differences within a host missed by 0.14 eV, which is 90% of their mean size, though those over 0.2 eV had the right sign in 93% of pairs. The only three in oxides (Ga₂O₃ and ZnO) were all about 0.4 eV too shallow (34 to 71% of their depth). HSE06's gaps of GaN and AlN are 8% too narrow, and the other hybrids' 5 to 16% too wide. Oxides' gaps may be further off.", "relaxation_energies": "Missed. 20 were too large by 0.17 eV on average (53% of the measured mean), as an offset and not a factor, and the other hybrids' were larger still. In GaN about 0.07 eV of that comes from how the measured ones are defined. Changes within a host were good to 28%, and those over 0.1 eV had the right sign in 96% of pairs. Ten phonon energies were 37% too low, largely as they leave out the ions beyond the cell.", "light": "Missed. All 16 energies were too low, by 0.45 eV on average (17%; DD-r²SCAN's missed by 12% and HISS's by 11%) and by up to 1.3 in ZnO, though changes over 0.2 eV within a host all had the right sign. Ten widths in GaN were within 11% on average, but their order was unreliable.", "cross_sections": "Missed badly. 30 of 44 got a value. The 16 that release under three times their relaxation energy were off by a median factor of 10, and by up to 10⁵. The other 14 were off by a median factor of about 6,000, and by up to 10¹⁰ or more, nearly all too low, as were all 7 at attractive centres.", "barriers": "Missed. The cross-sections' own had a value for only 11, which missed by 0.02 eV on average, or as much as their size. Of the 16 classical barriers on the curves, 8 were under 0.1 eV, and the rest were 0.12 to 2.3 eV. So a high barrier or a small cross-section here doesn't show that the real capture is slow."}, "known_error": "A random sample, of 69 levels of 25 defects, was repeated in HSE06 in a cell about twice as large, at one k-point. In gaps over 2 eV the levels moved by 0.3% of the gap on average, the relaxation energies by 1.5% of their mean and the barriers by 5% of theirs. In narrower gaps those were 1.3%, 7% and 27%, the last mostly in a few cases. Cross-sections typically moved under twofold, but at worst by over 10⁵ (in Ge). By the later, fuller set of those repeats, about one in nine distances between the minima, and one in seven Huang–Rhys factors, moved by 10% or more. Searching 26 crossings in all coordinates changed their barriers by about 20% of their mean, and lowered 5 by over 0.1 eV. In a small cell, VASP's HSE06 repeated 172 sums of the two relaxation energies to 0.3% of their mean in the wider gaps, and to 0.5% in the narrower. In one more it ended in another electronic state, and was 55% higher. A barrier that rests on an extended curve is rough. Searching 61 defects again, with three times the random moves, found a lower state at 7 of their 183 stable charges (4%).", "definitions": "Q is the mass-weighted distance along the straight line from the higher charge's minimum (x = 0) to the lower's (x = 1). A charge's relaxation energy is its energy at the other's structure above its own minimum. Its phonon energy is from the cell's curvature along Q about that minimum, and its Huang–Rhys factor counts the phonons in its relaxation. A barrier on the curves is the least classical energy at which the two states meet, with the carrier at its band's edge. Tunnelling or a crossing off the line can make a real activation energy far lower, and a repulsive centre's field adds to it. Marcus's is (released − λ)²/4λ, for the mean relaxation energy λ, where the two are within twofold. A capture is inverted if it releases more than the final charge's relaxation energy. Light's energies are vertical ones, between the level and that band's edge. They're given where they lie in the gap and both charges keep the carrier on the defect, and don't show that it glows. A width is at half height, for a Gaussian. It takes one vibration along the line for all those in the cell, and so is narrower than they would give wherever soft and stiff ones both take part. A cross-section is for direct capture by many phonons alone, into one final structure, and is the coefficient over √(3kT/m), with the density-of-states mass. It leaves out capture through excited or hydrogen-like states, other vibrations, Auger capture and light, so a real one can be far larger. The carrier is taken to be in its band, though many oxides trap holes by themselves. A host's atom between the sites, with an empty site beside it, has sometimes just swung aside by about 1 Å, with its bonds whole. A small v is a vacancy.", "notes_with_values_in_HSE06_unless_they_name_another_method": ["Some of these results are doubtful; see the notes after them."], "band_gap_eV": {"HSE06": 5.59, "DD-r²SCAN": 6.65, "HISS": 6.62, "r²SCAN": 4.91}, "level_above_valence_band_eV": {"HSE06": 0.11, "DD-r²SCAN": 0.59, "HISS": 0.5, "r²SCAN": -0.19}, "distance_between_the_minima_u½Å": {"HSE06": 1.15, "DD-r²SCAN": 1.3, "HISS": 1.42, "r²SCAN": 0.59}, "longest_move_of_an_atom_Å": {"HSE06": 0.13, "DD-r²SCAN": 0.16, "HISS": 0.19, "r²SCAN": 0.06}, "part_of_each_relaxation_energy_from_ions_beyond_the_cell_eV": 0.2, "states": [{"charge": 1, "net_spin_μB": 1, "structure_in_HSE06": "One Mg lies on a 4-fold site of Al, with 4 N at 1.98 to 2.24 Å. One H lies between the sites, with 1 N at 1.03 Å. Those two atoms are 3.09 Å apart.", "relaxation_is_a_rough_one_from_an_extended_curve_in": "HSE06, DD-r²SCAN and r²SCAN", "relaxation_energy_eV": {"HSE06": 0.53, "DD-r²SCAN": 0.71, "HISS": 0.82, "r²SCAN": 0.29}, "phonon_energy_meV": {"HSE06": 49, "DD-r²SCAN": 52, "HISS": 52, "r²SCAN": 42}, "Huang_Rhys_factor": {"HSE06": 8.5, "DD-r²SCAN": 12.0, "HISS": 14.0, "r²SCAN": 3.9}}, {"charge": 0, "net_spin_μB": 0, "structure_in_HSE06": "One Mg lies on a 4-fold site of Al, with 4 N at 2.00 to 2.14 Å. One H lies between the sites, with 1 N at 1.03 Å. Those two atoms are 3.17 Å apart.", "relaxation_energy_eV": {"HSE06": 0.79, "DD-r²SCAN": 0.94, "HISS": 1.05, "r²SCAN": 0.36}, "phonon_energy_meV": {"HSE06": 63, "DD-r²SCAN": 64, "HISS": 64, "r²SCAN": 63}, "Huang_Rhys_factor": {"HSE06": 11.0, "DD-r²SCAN": 13.0, "HISS": 15.0, "r²SCAN": 4.3}}], "electron_capture": {"reaction": "Mg_Al–H_i(+1) + e⁻ → Mg_Al–H_i(0)", "centre": "attractive", "energy_released_eV": {"HSE06": 5.48, "DD-r²SCAN": 6.05, "HISS": 6.12, "r²SCAN": 5.1}, "barrier_rests_on_an_extended_curve_in": "r²SCAN", "barrier_on_the_curves_eV": {"HSE06": "over 2.5", "DD-r²SCAN": "over 2.5", "HISS": "over 2.5", "r²SCAN": "over 2.5"}, "Marcus's_barrier_eV": {"HSE06": "over 2.5", "DD-r²SCAN": "over 2.5", "HISS": "over 2.5", "r²SCAN": "over 2.5"}, "emitted_light_eV": {"HSE06": 4.69, "DD-r²SCAN": 5.11, "HISS": 5.07, "r²SCAN": 4.74}, "its_width_at_0_K_eV": {"HSE06": 0.59, "DD-r²SCAN": 0.62, "HISS": 0.64, "r²SCAN": 0.46}, "doubts_on_the_cross_section": "In HSE06 the capture releases over three times its relaxation energy, where one vibration gives far too little, and other routes usually take over. An attractive centre often captures much faster through its hydrogen-like states.", "direct_multiphonon_cross_section_at_300_K_cm²": {"HSE06": "under 1e-24", "DD-r²SCAN": "under 1e-24", "HISS": "under 1e-24", "r²SCAN": "under 1e-24"}, "in_HSE06": {"coupling_eV_per_u½Å": 0.025, "coupling_taken_at": "Mg_Al–H_i(+1)", "Sommerfeld_factor_at_300_K": 11.0}}, "hole_capture": {"reaction": "Mg_Al–H_i(0) + h⁺ → Mg_Al–H_i(+1)", "centre": "neutral", "energy_released_eV": {"HSE06": 0.11, "DD-r²SCAN": 0.59, "HISS": 0.5, "r²SCAN": -0.19}, "barrier_rests_on_an_extended_curve_in": "DD-r²SCAN", "barrier_on_the_curves_eV": {"DD-r²SCAN": 0.01, "HISS": 0.04}, "Marcus's_barrier_eV": {"HSE06": 0.11, "DD-r²SCAN": 0.02, "HISS": 0.05, "r²SCAN": 0.21}, "absorbed_light_that_frees_the_carrier_eV": {"HSE06": 0.9, "DD-r²SCAN": 1.54, "HISS": 1.55, "r²SCAN": 0.17}, "doubts_on_the_cross_section": "A value over 2.7e-14 cm² passes what s-wave scattering allows at 300 K, so it only shows that the capture is very fast.", "direct_multiphonon_cross_section_at_300_K_cm²": {"HSE06": 4.3e-15, "DD-r²SCAN": 1.2e-13, "HISS": 4.6e-14, "r²SCAN": 3.5e-18}, "its_range_among_the_hybrids_in_decades": 1.4, "in_HSE06": {"coupling_eV_per_u½Å": 0.17, "coupling_taken_at": "Mg_Al–H_i(+1)", "Sommerfeld_factor_at_300_K": 1.0, "coefficient_at_300_K_cm³_per_s": 4e-08, "cross_section_cm²": {"150 K": 3.9e-15, "450 K": 5.7e-15}, "its_activation_energy_near_300_K_eV": 0.02}}, "agreement_between_methods": {"the_level_lies": {"in the gap's lower half": "HSE06, DD-r²SCAN and HISS", "outside the gap": "r²SCAN"}, "the_lower_barrier_on_the_curves_is": {"the hole's": "HSE06, DD-r²SCAN, HISS and r²SCAN"}, "the_electron's_capture_is": {"inverted": "HSE06, DD-r²SCAN, HISS and r²SCAN"}, "the_hole's_capture_is": {"not inverted": "HSE06, DD-r²SCAN, HISS and r²SCAN"}, "range_of_λ_among_the_hybrids_as_percent_of_its_mean": 34}, "atoms_in_HSE06": {"orbital_that_takes_the_carrier": "By Löwdin's projections at x = 0.5 and one k-point, which can make like atoms differ, it has 47% on N6 (mostly p), 8% on N3 (mostly p), 8% on N2 (mostly p), 6% on N8 (mostly p), 6% on N9 (mostly p) and 6% on N10 (mostly p), and 7% on the half of the atoms that is furthest from the defect.", "bonds_and_near_distances_that_change_most_Å_from_+1_to_0": ["N6–Mg1 2.236 → 2.034", "N1–Mg1 2.066 → 2.142", "N6–Al4 1.912 → 1.842", "N6–Al6 1.915 → 1.860", "Al5–N6 1.914 → 1.860", "N7–Al4 1.872 → 1.903"], "columns": "atom | place at x = 0, in Å from the defect's middle | move to x = 1, in Å | moments at x = 0 and 1, in μB | Bader charges likewise", "nearest_atoms": ["Mg1 | 1.29 0.74 0.41 | 0.04 0.02 0.13 | 0.04 0.00 | 1.69 1.70", "H1 | -1.29 -0.74 -0.41 | 0.01 0.00 -0.02 | 0.00 0.00 | 0.37 0.35", "N1 | -0.44 -0.26 -0.12 | 0.00 0.00 -0.01 | 0.00 0.00 | -2.11 -2.10", "N2 | 2.97 -0.20 -0.04 | 0.01 0.00 -0.03 | 0.05 0.00 | -2.42 -2.46", "N3 | 1.32 2.68 -0.04 | 0.00 0.00 -0.03 | 0.05 0.00 | -2.42 -2.46", "Al1 | -1.87 0.86 0.62 | 0.02 -0.01 0.01 | 0.00 0.00 | 2.48 2.48", "Al2 | -0.19 -2.05 0.61 | 0.01 0.02 0.01 | 0.00 0.00 | 2.48 2.48", "Al3 | -0.21 -0.12 -2.08 | 0.02 0.01 0.01 | 0.00 0.00 | 2.48 2.48", "N4 | -3.33 -0.12 -0.03 | 0.00 0.00 0.00 | 0.00 0.00 | -2.47 -2.47", "N5 | -1.77 -2.82 -0.03 | 0.00 0.00 0.00 | 0.00 0.00 | -2.47 -2.47", "N6 | 1.33 0.77 2.65 | -0.01 -0.01 -0.07 | 0.56 0.00 | -1.93 -2.46", "Al4 | -0.28 -0.16 3.09 | 0.07 0.04 0.01 | 0.02 0.00 | 2.48 2.48", "Al5 | 2.95 -0.16 3.06 | -0.07 0.04 0.00 | 0.02 0.00 | 2.48 2.48", "Al6 | 1.34 2.64 3.06 | -0.01 -0.08 0.00 | 0.02 0.00 | 2.48 2.48", "N7 | -0.21 -1.93 2.48 | 0.00 0.01 0.01 | 0.00 0.00 | -2.48 -2.49", "N8 | -0.22 -0.13 4.96 | -0.02 -0.01 0.02 | 0.06 0.00 | -2.44 -2.48", "N9 | 2.89 -0.12 4.96 | 0.01 -0.01 0.01 | 0.05 0.00 | -2.44 -2.48", "N10 | 1.33 2.57 4.96 | 0.00 0.01 0.01 | 0.05 0.00 | -2.45 -2.48"]}, "curves_in_HSE06": {"columns": "x | Q in u½Å | the cell's energy in eV above its own minimum, of Mg_Al–H_i(+1) | of Mg_Al–H_i(0). Brackets mark a point that the curve leaves out, as one charge's electrons are changing their state there or before it, and a dash one that wasn't obtained.", "points": ["-2.52 | -2.91 | 2.593 | 6.128", "-1.85 | -2.13 | 1.396 | 4.174", "-1.22 | -1.40 | 0.603 | 2.636", "-0.62 | -0.71 | 0.153 | 1.465", "0.00 | 0.00 | 0.000 | 0.587", "0.25 | 0.29 | 0.023 | 0.337", "0.50 | 0.58 | 0.089 | 0.153", "0.75 | 0.87 | 0.187 | 0.039", "1.00 | 1.15 | (0.296) | 0.000", "1.48 | 1.70 | (0.536) | 0.152", "1.94 | 2.23 | – | 0.620", "2.38 | 2.75 | – | 1.424", "2.82 | 3.26 | – | 2.631"]}, "host_crystal": {"primitive_cell_Å": ["3.1071 0.0000 0.0000", "-1.5536 2.6908 0.0000", "0.0000 0.0000 4.9789"], "supercell_matrix": [[-4, 0, 0], [1, -2, 2], [2, 5, 0]], "nearest_image_Å": 12.4, "means_over_directions_in_r²SCAN": {"optical_permittivity": 4.24, "static_permittivity": 8.23, "mean_longitudinal_optical_phonon_meV": 113}, "masses_of_one_band_and_valley_in_HSE06": {"electron": {"density_of_states": 0.3, "harmonic_mean": 0.3}, "hole": {"density_of_states": 1.6, "harmonic_mean": 0.64}}}, "notes_on_the_results": {"notes_with_values_in_HSE06_unless_they_name_another_method": ["In r²SCAN the level lies outside the gap, so one of the two charges would give up its carrier to a band."]}, "run_times": ["HSE06 relaxation and search for lower electronic states in our DFT code, 3 runs (161 atoms): 18 to 19 s each on one H100.", "HSE06 in our DFT code: both charges' relaxations, the points of both curves, and the searches for lower electronic states (161 atoms): 133 s on one H100.", "HSE06 relaxation of the perfect supercell, and band edges in the primitive cell, in our DFT code (160 atoms): 16 s on one H200.", "HSE06 electron–phonon couplings with the band edges in our DFT code (161 atoms): 94 s on one H100.", "DD-r²SCAN in our DFT code: both charges' relaxations, the points of both curves, and the searches for lower electronic states (161 atoms): 163 s on one H100.", "DD-r²SCAN relaxation of the perfect supercell, and band edges in the primitive cell, in our DFT code (160 atoms): 17 s on one H200.", "HISS in our DFT code: both charges' relaxations, the points of both curves, and the searches for lower electronic states (161 atoms): 156 s on one H100.", "HISS relaxation of the perfect supercell, and band edges in the primitive cell, in our DFT code (160 atoms): 34 s on one H200.", "r²SCAN in our DFT code: both charges' relaxations, the points of both curves, and the searches for lower electronic states (161 atoms): 417 s on 32 vCPUs (AMD EPYC 9755).", "r²SCAN relaxation of the perfect supercell, and band edges in the primitive cell, in our DFT code (160 atoms): 12 s on one H200."]}